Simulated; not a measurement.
{"material": "amorphous SiO₂/largely crystalline HfO₂ with an oxide layer of 75% Ge and 25% Ca", "family": "dipole layers between amorphous silica and largely crystalline hafnia", "design": {"dopant": "Ge", "codopant": "Ca", "share": 25}, "added_cations_1e14_per_cm2": {"Ca": 1.81, "Ge": 5.44}, "method": "Learned potentials made this structure. NEP89 quenched the two films, and PET-MAD relaxed them, and then, with every mass set to 25 u, melted the middle of the stack at 5000 K, held it at 3200 K for 4.5 ps, cooled it to 1400 K in 9 ps and then to 100 K, and relaxed it. r²SCAN at 500 eV (PAW, Γ point, dipole correction) then relaxed it for up to 12 steps, towards 0.12 eV/Å. Atoms tagged 0 stayed where the potentials put them, and those tagged 2 moved as one body. The undoped stacks' and crystalline oxides' values were calculated beforehand in the DFT code, with the same PAW files. A threshold shift is the vacuum step of a blank, which is the same stack with a layer of HfO₂, less this stack's.", "check_against_measurements": "This method missed its check: for six elements, differences between mean shifts were 0.32 V off, where 0.25 was allowed and predicting no change gives 0.44. That supports a large change's direction, and not its size. The other quantities are unchecked. No measured shift was compared for Ca. No measured shift was compared for Ge.", "limits": "There is no silicon channel, gate metal or fixed charge, and the layer was put at the interface by hand. The potentials have no explicit long-range electrostatics. PET-MAD's energies favour large dipoles more than r²SCAN's do, so it probably exaggerates differences between layers. The slab's free faces can set its gap. The melt's height is fixed by an assumed volume for each oxide, which the added thickness mostly repeats.", "note": "This is one small glass. Its step scatters from glass to glass by 0.6 to 1.2 V, depending on the layer, so only the mean of many is a prediction. A state's shares are as the DFT code divides it among the atoms, and another division would give other shares.", "zero_of_the_shifts": "The blank only adds HfO₂ to HfO₂, which should shift nothing, yet its vacuum step lies 0.26 ± 0.05 V from that of the stack with no layer, for an unknown cause. So the zero of these shifts is unsure by about that much, and those from the blank were mostly more negative than the measured ones. This layer's mean shift is negative from the blank and positive from the stack with no layer, so the calculation doesn't show which way it moves a threshold.", "threshold_shift_of_all_cells_V": {"mean": -0.26, "standard_error": 0.087, "cells": 128, "mean_from_the_stack_with_no_layer": 0.005}, "r2SCAN": {"vacuum_step_hafnia_less_silica_eV": -1.034, "slab_gap_eV": 4.349, "highest_filled_state_shares": {"Si": 0.0, "O": 0.92, "Hf": 0.06, "Ge": 0.01, "Ca": 0.01}, "lowest_empty_state_shares": {"Si": 0.02, "O": 0.61, "Hf": 0.16, "Ge": 0.19, "Ca": 0.02}, "threshold_shift_V": -0.494, "largest_force_left_eV_per_angstrom": 0.108, "dopants": {"Ca": {"effective_coordination_number": 4.98, "oxygen_bond_angstrom": 2.406, "share_of_its_oxygens_on_Si": 0.1, "share_of_its_oxygens_on_Hf": 0.9}, "Ge": {"effective_coordination_number": 3.99, "oxygen_bond_angstrom": 1.749, "share_of_its_oxygens_on_Si": 0.38, "share_of_its_oxygens_on_Hf": 0.43}}, "Si_O_Si_bridges": 43, "oxygens_on_one_Si": 10, "O_O_bonds": 0}, "structure_from_the_learned_potentials": {"cell_angstrom": [10.5, 10.5, 29.0], "elements": "Si O O O O O O O O O Si O Si O O Si Si Si O O O O Si O O O O O Si O O Si O O O Si Si O O O O O O O O Si O Si O O Si Si Si O Si Si Si Si O O Si O O Si O O O Si O O Si O O O Hf Hf Hf O O Hf Hf O O O O Hf O O O Hf O O Hf O O O Hf O O Hf Hf Hf O Hf O O O O Hf O Hf O O O Hf Hf O O O O Hf O Hf O Hf O O O O Hf O O O O O O O Hf O O O O Hf Hf O Ge Ge O O O Ge Ge O O Ge O O O Ca O O Ca O O Ge O", "tags": "1011111110001011000010010010010011111100010010001011111110001100110001112112111111112222111212121212212112212222211121222121221212221121112112221111111111111111111111", "positions_angstrom": [[5.63, 5.209, 11.546], [1.604, 3.578, 8.59], [9.144, 1.56, 9.579], [0.261, 3.114, 10.865], [9.762, 6.739, 11.755], [8.026, 9.793, 9.909], [0.808, 8.034, 9.946], [4.477, 6.028, 10.74], [5.434, 9.428, 10.473], [5.848, 6.997, 8.953], [1.526, 3.075, 7.057], [8.261, 9.441, 5.326], [9.844, 1.816, 11.011], [1.726, 1.472, 6.992], [1.116, 5.45, 10.253], [1.955, 7.771, 13.529], [8.939, 3.014, 5.972], [4.393, 4.19, 6.999], [9.164, 0.213, 7.449], [5.529, 4.785, 5.941], [5.483, 3.65, 11.105], [5.599, 0.946, 6.155], [9.341, 0.075, 5.831], [10.348, 5.658, 16.418], [7.541, 5.536, 7.51], [2.897, 3.779, 6.394], [2.802, 3.866, 15.044], [0.413, 10.182, 5.57], [8.28, 0.438, 8.77], [1.916, 7.022, 12.099], [4.138, 5.215, 8.232], [7.196, 8.347, 5.958], [3.461, 8.144, 14.002], [7.422, 8.11, 11.738], [4.093, 2.594, 12.996], [0.209, 10.416, 12.993], [2.053, 8.697, 9.146], [5.25, 5.516, 13.072], [1.435, 9.415, 7.81], [3.192, 10.084, 5.921], [8.231, 4.339, 5.269], [0.253, 0.532, 11.489], [5.116, 2.912, 7.695], [6.744, 0.899, 8.484], [8.486, 6.867, 9.595], [7.1, 5.345, 5.951], [7.702, 2.66, 6.996], [7.386, 6.855, 8.454], [3.174, 7.532, 8.861], [7.171, 6.848, 5.27], [1.475, 3.889, 10.155], [4.349, 6.475, 9.195], [4.182, 2.703, 11.366], [8.749, 2.103, 12.19], [4.312, 10.365, 9.776], [8.234, 6.814, 11.187], [6.924, 9.515, 11.087], [1.708, 10.411, 6.553], [7.702, 8.119, 7.488], [9.097, 1.572, 5.18], [4.141, 3.051, 14.571], [5.444, 3.915, 15.119], [4.488, 10.1, 8.15], [6.295, 1.896, 7.293], [2.814, 9.804, 10.063], [1.128, 9.149, 13.273], [5.653, 8.899, 5.976], [4.717, 10.113, 6.541], [10.487, 3.394, 6.483], [2.845, 3.47, 10.882], [0.743, 6.808, 11.016], [4.362, 1.34, 10.48], [4.713, 5.935, 23.819], [1.187, 5.898, 20.156], [1.878, 5.409, 15.973], [6.151, 9.438, 22.293], [10.38, 2.242, 18.617], [3.848, 1.173, 17.862], [6.176, 7.229, 18.181], [7.645, 0.551, 19.726], [2.486, 7.896, 19.746], [1.266, 6.796, 14.605], [7.463, 9.082, 15.937], [6.378, 5.68, 20.173], [2.271, 5.937, 23.768], [0.901, 2.438, 22.288], [9.963, 9.437, 23.819], [5.037, 0.688, 22.002], [3.727, 6.254, 19.718], [5.376, 2.55, 18.437], [1.253, 2.608, 20.055], [10.286, 7.688, 22.005], [7.95, 0.265, 16.415], [5.038, 7.686, 22.006], [3.304, 6.692, 16.514], [10.287, 4.188, 22.003], [10.371, 9.38, 18.461], [2.271, 2.438, 23.761], [8.921, 9.347, 19.871], [8.817, 4.186, 23.396], [6.154, 2.437, 22.298], [7.968, 4.108, 19.715], [9.963, 5.937, 23.819], [7.657, 7.712, 19.595], [3.592, 9.475, 19.537], [5.037, 4.186, 22.005], [2.312, 0.685, 21.806], [2.147, 0.019, 15.831], [0.902, 5.938, 22.293], [2.271, 9.441, 23.766], [3.565, 4.185, 23.394], [7.522, 2.44, 23.775], [7.565, 4.183, 21.812], [9.128, 7.699, 17.977], [2.68, 4.322, 19.657], [10.418, 6.022, 18.459], [7.564, 0.693, 21.812], [1.704, 4.661, 17.939], [7.564, 7.687, 21.811], [4.712, 9.436, 23.817], [3.565, 0.686, 23.391], [8.925, 2.289, 20.027], [6.151, 5.936, 22.295], [4.466, 4.436, 18.276], [3.566, 7.686, 23.395], [7.522, 9.441, 23.766], [6.464, 9.419, 20.169], [2.315, 4.189, 21.807], [1.077, 9.412, 20.201], [8.816, 7.687, 23.395], [9.965, 2.436, 23.816], [10.286, 0.687, 22.001], [8.855, 5.995, 19.828], [4.592, 9.358, 16.306], [4.712, 2.435, 23.82], [6.398, 2.376, 20.149], [6.615, 0.941, 17.883], [2.694, 0.739, 19.652], [7.522, 5.938, 23.768], [3.765, 2.539, 19.832], [9.584, 4.088, 18.367], [2.314, 7.687, 21.811], [0.902, 9.437, 22.291], [8.817, 0.687, 23.396], [5.742, 6.984, 15.327], [8.044, 0.854, 13.195], [3.762, 0.377, 16.31], [1.184, 7.757, 18.204], [0.523, 1.14, 14.023], [7.222, 5.563, 11.396], [4.241, 7.819, 15.547], [0.598, 0.804, 15.748], [10.465, 2.277, 16.482], [9.085, 0.613, 18.195], [5.237, 5.94, 18.823], [1.17, 0.604, 18.326], [6.985, 3.809, 17.988], [6.761, 0.161, 12.242], [8.719, 3.916, 16.135], [10.026, 9.962, 16.238], [7.791, 1.485, 14.799], [8.917, 7.458, 15.545], [9.161, 9.975, 13.313], [7.834, 5.459, 14.808], [6.128, 5.457, 14.58], [4.46, 1.634, 15.334]]}, "structure_after_r2SCAN": {"cell_angstrom": [10.5, 10.5, 29.0], "elements": "Si O O O O O O O O O Si O Si O O Si Si Si O O O O Si O O O O O Si O O Si O O O Si Si O O O O O O O O Si O Si O O Si Si Si O Si Si Si Si O O Si O O Si O O O Si O O Si O O O Hf Hf Hf O O Hf Hf O O O O Hf O O O Hf O O Hf O O O Hf O O Hf Hf Hf O Hf O O O O Hf O Hf O O O Hf Hf O O O O Hf O Hf O Hf O O O O Hf O O O O O O O Hf O O O O Hf Hf O Ge Ge O O O Ge Ge O O Ge O O O Ca O O Ca O O Ge O", "tags": "1011111110001011000010010010010011111100010010001011111110001100110001112112111111112222111212121212212112212222211121222121221212221121112112221111111111111111111111", "positions_angstrom": [[5.624, 5.144, 11.553], [1.604, 3.578, 8.59], [9.153, 1.517, 9.618], [0.291, 3.026, 10.896], [9.722, 6.7, 11.771], [8.002, 9.762, 9.882], [0.826, 7.995, 9.997], [4.492, 5.998, 10.75], [5.399, 9.397, 10.468], [5.848, 6.997, 8.953], [1.526, 3.075, 7.057], [8.261, 9.441, 5.326], [9.879, 1.726, 11.048], [1.726, 1.472, 6.992], [1.023, 5.395, 10.231], [1.895, 7.563, 13.591], [8.939, 3.014, 5.972], [4.393, 4.19, 6.999], [9.164, 0.213, 7.449], [5.529, 4.785, 5.941], [5.469, 3.592, 11.102], [5.599, 0.946, 6.155], [9.341, 0.075, 5.831], [10.267, 5.272, 16.432], [7.541, 5.536, 7.51], [2.897, 3.779, 6.394], [2.733, 3.689, 15.012], [0.413, 10.182, 5.57], [8.28, 0.438, 8.77], [1.858, 6.808, 12.161], [4.138, 5.215, 8.232], [7.196, 8.347, 5.958], [3.422, 7.842, 14.057], [7.371, 8.056, 11.701], [4.021, 2.455, 12.949], [0.233, 10.242, 12.966], [2.038, 8.676, 9.155], [5.245, 5.379, 13.088], [1.435, 9.415, 7.81], [3.192, 10.084, 5.921], [8.231, 4.339, 5.269], [0.296, 0.437, 11.497], [5.116, 2.912, 7.695], [6.744, 0.899, 8.484], [8.482, 6.832, 9.595], [7.1, 5.345, 5.951], [7.702, 2.66, 6.996], [7.386, 6.855, 8.454], [3.17, 7.517, 8.883], [7.171, 6.848, 5.27], [1.455, 3.852, 10.158], [4.355, 6.463, 9.21], [4.159, 2.659, 11.339], [8.805, 1.986, 12.255], [4.291, 10.34, 9.768], [8.205, 6.768, 11.182], [6.899, 9.47, 11.058], [1.708, 10.411, 6.553], [7.702, 8.119, 7.488], [9.097, 1.572, 5.18], [4.04, 2.827, 14.54], [5.384, 3.62, 15.072], [4.488, 10.1, 8.15], [6.295, 1.896, 7.293], [2.791, 9.793, 10.059], [1.148, 8.971, 13.244], [5.653, 8.899, 5.976], [4.717, 10.113, 6.541], [10.487, 3.394, 6.483], [2.847, 3.469, 10.861], [0.707, 6.74, 11.037], [4.345, 1.323, 10.429], [4.621, 5.491, 23.829], [1.094, 5.459, 20.172], [1.797, 5.167, 16.004], [6.06, 8.994, 22.302], [10.271, 1.801, 18.648], [3.739, 0.804, 17.843], [6.085, 6.823, 18.213], [7.537, 0.117, 19.728], [2.395, 7.478, 19.752], [1.139, 6.646, 14.687], [7.465, 8.714, 15.856], [6.281, 5.231, 20.177], [2.179, 5.493, 23.778], [0.81, 1.993, 22.297], [9.872, 8.993, 23.829], [4.945, 0.244, 22.011], [3.64, 5.839, 19.749], [5.292, 2.13, 18.453], [1.168, 2.18, 20.053], [10.194, 7.243, 22.014], [7.886, -0.114, 16.399], [4.946, 7.242, 22.016], [3.237, 6.428, 16.572], [10.195, 3.744, 22.013], [10.28, 8.948, 18.481], [2.179, 1.993, 23.77], [8.833, 8.924, 19.892], [8.726, 3.741, 23.406], [6.063, 1.993, 22.307], [7.882, 3.677, 19.731], [9.872, 5.492, 23.829], [7.576, 7.288, 19.606], [3.489, 9.064, 19.529], [4.945, 3.742, 22.015], [2.221, 0.24, 21.815], [2.075, -0.398, 15.874], [0.811, 5.494, 22.303], [2.18, 8.996, 23.776], [3.473, 3.74, 23.403], [7.43, 1.996, 23.785], [7.473, 3.738, 21.822], [9.036, 7.278, 17.993], [2.594, 3.906, 19.661], [10.324, 5.595, 18.487], [7.473, 0.248, 21.822], [1.661, 4.332, 17.93], [7.472, 7.242, 21.821], [4.62, 8.992, 23.826], [3.473, 0.241, 23.401], [8.828, 1.849, 20.05], [6.06, 5.492, 22.305], [4.387, 4.017, 18.302], [3.474, 7.241, 23.404], [7.43, 8.996, 23.776], [6.374, 8.985, 20.175], [2.223, 3.744, 21.816], [0.976, 8.962, 20.21], [8.725, 7.242, 23.405], [9.874, 1.991, 23.826], [10.194, 0.242, 22.011], [8.761, 5.568, 19.848], [4.606, 9.097, 16.25], [4.621, 1.99, 23.829], [6.303, 1.941, 20.16], [6.523, 0.531, 17.876], [2.61, 0.331, 19.654], [7.43, 5.494, 23.778], [3.681, 2.12, 19.85], [9.514, 3.662, 18.394], [2.223, 7.242, 21.82], [0.81, 8.993, 22.301], [8.726, 0.242, 23.405], [5.692, 6.646, 15.428], [8.076, 0.698, 13.196], [3.686, 0.062, 16.267], [1.096, 7.323, 18.208], [0.532, 0.89, 14.083], [7.212, 5.505, 11.396], [4.212, 7.517, 15.595], [0.539, 0.415, 15.777], [10.387, 1.864, 16.537], [8.982, 0.171, 18.204], [5.141, 5.53, 18.836], [1.07, 0.169, 18.349], [6.914, 3.372, 17.997], [6.763, 0.102, 12.228], [8.636, 3.525, 16.137], [9.967, 9.574, 16.23], [7.803, 1.212, 14.839], [8.985, 7.096, 15.534], [9.176, 9.81, 13.225], [7.796, 5.127, 14.829], [6.094, 5.172, 14.599], [4.248, 1.378, 15.276]]}, "run_times": ["melt and quench of 2 cells with the learned potential PET-MAD, 64 runs (166 atoms): 2,285 to 4,811 s each on 4 vCPUs (AMD EPYC, Intel Xeon).", "r²SCAN relaxation, 128 runs (166 atoms): 95 to 694 s each on 16 vCPUs (AMD EPYC, Intel Xeon).", "HSE06 single point, 4 runs (166 atoms): 393 to 558 s each on 16 vCPUs (AMD EPYC)."]}